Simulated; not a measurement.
{"formula": "AlTaO4", "space_group": "Pbcn", "property": "point defect", "of": {"defect": "interstitial Ta"}, "method": {"name": "DD-RSH-CAM supercell at one k-point, with the atoms held where r²SCAN left them after a search in PBEsol, and corrected for its size", "program": "VASP 6.6.1, with our DFT code for the band gap and the permittivities, and pydefect 0.10.1 for the correction", "known_error": "This sort of defect wasn't checked systematically, but donors' levels deeper than 0.1 eV were 0.4 eV from measured ones on average, and anion vacancies' 0.2 eV."}, "notes": ["Charges from +5 to −1 were calculated, in a supercell of 96 atoms whose images lie 9.5 Å apart. There, at one mean-value k-point, away from Γ, VASP relaxed 22 defect structures with PBEsol, and then, with r²SCAN, the best at each charge that the defect held. A relaxation stops, often at its first step in the second functional, once it is predicted to gain under 4 meV more in the first or 8 meV in the second, and that gain is counted. One that runs out of steps may have up to 50 meV left. The size correction (after Kumagai and Oba) uses a static permittivity of 17 to 46 by axis.", "The remaining notes are on the crystal's structure and ground state.", "In a wide-gap oxide of Ti, V, Nb, Ta, Mo or W, the gap in r²SCAN is typically 0 to 15% below the measured edge of absorption, by our tests."], "caution": "Some of these results are doubtful; see the notes after them.", "values": {"host_band_gap_eV": 6.17, "stable_charges": [5, 3, 1, 0, -1], "further_charges_may_be_stable": true, "transition_levels": [{"charges": "+5/+3", "above_valence_band_eV": 4.47, "below_conduction_band_eV": 1.7}, {"charges": "+3/+1", "above_valence_band_eV": 4.6, "below_conduction_band_eV": 1.57}, {"charges": "+1/0", "above_valence_band_eV": 4.74, "below_conduction_band_eV": 1.43}, {"charges": "0/-1", "above_valence_band_eV": 4.88, "below_conduction_band_eV": 1.29}]}, "structure": {"cell": {"a": 4.473, "b": 11.286, "c": 4.759}, "sites": [["Al", "4c", 0, 0.0651, 0.25], ["Ta", "4c", 0, 0.3319, 0.25], ["O", "8d", 0.2261, 0.1873, 0.081], ["O", "8d", 0.2329, 0.0573, 0.5771]], "relaxed_in": "r²SCAN", "starting_structure": "a measured one from the Crystallography Open Database"}, "ground_state": {"method": "r²SCAN", "program": "our DFT code", "energy_above_hull_meV_per_atom": 0, "magnetic_order": "none"}, "notes_on_the_results": {"notes": ["VASP then ran DD-RSH-CAM on seven of the defect's structures and on the perfect cell, with the atoms held. Those are the states that were stable in r²SCAN or might become so, and the hybrid hasn't tested any other charge. The valence-band top is the perfect cell's highest level, moved by r²SCAN's step from its k-point to the true top, and the gap of 6.2 eV is DD-RSH-CAM's by our DFT code. These values leave out spin–orbit coupling, which narrows the ground state's gap by 0.02 eV. DD-RSH-CAM's share of exact exchange falls from 100% at short range to 22% at long range, which is the inverse of the crystal's electronic permittivity, and is half way between at 0.3 Å. Where a band edge is made of d levels whose shell isn't full, DD-RSH-CAM's gap can be far too wide: by 1 to 3 eV in the monoxides from MnO to NiO (Liu et al., 2020, J. Phys.: Condens. Matter 32, 015502). In our tests it is 0.7 eV too wide in TiO₂, whose shell is empty, and in LiCoO₂, whose cobalt has no moment, it is 6.5 eV where HSE06 gives 4.2.", "As the Fermi level rises through the gap, the defect's charge goes from +5 to +3, then +1, then 0, then −1. (+5/+3) lies 4.47 eV above the valence-band top and 1.70 eV below the conduction-band bottom. It takes more than one electron at once, but there the charge +4 lies 0.02 eV higher, so near that a negative U isn't shown. (+3/+1) lies 4.60 eV above the valence-band top and 1.57 eV below the conduction-band bottom. It takes more than one electron at once (negative U), and there the charge +2 lies 0.16 eV higher. (+1/0) lies 4.74 eV above the valence-band top and 1.43 eV below the conduction-band bottom. (0/−1) lies 4.88 eV above the valence-band top and 1.29 eV below the conduction-band bottom.", "Counting from the valence-band top, the study from r²SCAN's energies, in HSE06's gap of 5.0 eV, has (+5/+3) at 3.77 eV; (+3/+1) at 3.84 eV; (+1/0) at 4.00 eV; (0/−1) at 4.09 eV. That puts (+5/+3) 1.19 eV, (+3/+1) 1.12 eV, (+1/0) 0.96 eV and (0/−1) 0.87 eV below HSE06's conduction-band bottom.", "At a charge of +3, it has 6 O at 1.89 to 2.23 Å, and one Al atom has moved 2.0 Å away from it. At a charge of +1, it has 6 O at 1.99 to 2.11 Å. At a charge of +5, it has 6 O at 1.87 to 2.14 Å, and one Al atom has moved 2.0 Å away from it. At a charge of 0, with one unpaired electron and 79% of the atoms' spin on two Ta, it has 6 O at 2.04 to 2.11 Å. At a charge of −1, it has 6 O at 2.11 Å.", "At a charge of +3, DD-RSH-CAM leaves a force of 0.8 eV/Å, net of any in the perfect cell, on an atom, so that state might gain up to some tenths of an eV by relaxing.", "Where Ta has a partly filled d or f shell, its levels are less sure, since its structures and spins are r²SCAN's, and a hybrid too can misplace such a shell. At a charge of +5 the correction for the cell's size is 1.8 eV. It takes the charge as a point, and hasn't been tested here at so high a charge, so what rests on that state is less sure than usual.", "Each charge's spin was chosen in PBEsol, at a k-point that splits degenerate levels, so a higher one may be the true one. Only its likeliest places were calculated, so a lower one may have been missed. At a charge of +3 and +5 it has pushed one Al so far that it may have taken that atom's site, and left that atom as the interstitial. The two may then cost less apart. Only the nearest neighbours are listed, so longer bonds may be left out.", "The charge 0 is stable by only 0.07 eV, which is within this method's error, so it may not be stable at all."]}, "run_times": {"this_property": ["Our DFT code, r²SCAN DFPT permittivity and Born charges with their ground state (24 atoms, 40 k-points, further k-points of its own for the field's response): 11 s on 16 vCPUs (AMD EPYC).", "Our DFT code, RPA@r²SCAN dielectric matrix at one q-point with its ground state (24 atoms, 4 k-points, 1,002 empty bands, 150 eV screening cutoff): 25 s on 16 vCPUs (AMD EPYC).", "Our DFT code, DD-RSH-CAM single point (24 atoms, 30 k-points): 66 s on 16 vCPUs (AMD EPYC).", "Our DFT code, DD-RSH-CAM's screened stand-in single point with band energies (24 atoms, 30 k-points, bands at 3 k-points): 82 s on 16 vCPUs (AMD EPYC).", "Our DFT code, r²SCAN single point (24 atoms, 40 k-points): 12 s on 4 vCPUs (Intel Xeon Platinum 8259CL).", "Our DFT code, HSE06 single point with band energies (24 atoms, 30 k-points, bands at 3 k-points): 61 s on 16 vCPUs (AMD EPYC).", "Our DFT code, r²SCAN single point with band energies (24 atoms, 108 k-points, bands at 4 k-points): 14 s on 4 vCPUs (AMD EPYC).", "Our DFT code, r²SCAN DFPT Γ-point phonons, permittivity and Born charges with their ground state (24 atoms, 40 k-points, further k-points of its own for the field's response): 39 s on 16 vCPUs (AMD EPYC).", "pydefect, finite-size charge corrections, 32 runs: 2 to 4 s each on 4 vCPUs, summing to 81 s.", "Its runs, timed or not, include those on the perfect crystal, and the semilocal search for the defect's structures."]}}